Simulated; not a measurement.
{"material": "ZrBe2", "space_group": "P6/mmm (191)", "method": "Plane-wave PAW DFT in our DFT code, on a perfect, fully ordered crystal, which may really be disordered, or stable only at another pressure or temperature. The main method, r²SCAN, relaxed it at 0 K within its space group, and searched its primitive cell for a lower electronic or magnetic state. Its Fermi surface is in r²SCAN, PBEsol, LAK (the meta-GGA of Lebeda, Aschebrock and Kümmel), HSE06 and r²SCAN with spin–orbit coupling, all from that structure and any moments, with no further search. Spin–orbit coupling is left out unless it's named. The interpolated bands were cut into sheets at a row of energies, for a thermal mean at 295 K, and Chambers's formula was summed over the electrons' semiclassical orbits on them, without magnetic breakdown. Except in any section on phonons, the scattering isn't calculated. Every state is assumed to have either the same mean free path λ or the same relaxation time, whose size then cancels from the weak-field Hall coefficient.", "definitions": "The Hall tensor R is that of E = (R B) × J, and is negative for electrons. Its mean is a third of its trace. The Hall density is 1/|eR|, from that mean, and counts the carriers only for a single round pocket. ρλ is the resistivity times an equal path, and its mean is that of the mean conductivity. The Hall mobility is the size of the mean R over the mean resistivity, so in an anisotropic metal it mixes directions. It's left out where the anisotropy is extreme, or puts it above the mobility for every choice of axes. The ballistic conductance is per area of the named plane. x lies along a, y in the plane of a and b, and z at right angles to both.", "tests": "Our tests, as shares of a Hall tensor's largest component (or of 0.5e-10 m³/C, if that is more), for assumed scattering: in the main method, finer meshes and sheets moved about 4,000 metals' tensors at 0 K by a median 0.3%, about one in 100 by over 10%, and the worst by 56%. Our own sum over the triangles stands in for the orbits where the usual sheets failed, where ρλ differs over tenfold between directions, or where the tensors at 0 and 295 K lie very far apart. In PBEsol, VASP with BoltzTraP2 repeated 131 cells of up to 8 atoms within a median 2.5% for equal paths and 5% for equal times, though a tenth were over about 20% off, and the worst 73%. The finer settings moved the mean transverse magnetoresistance at 100 T nm by a median 0.3% of itself and up to 20%, where it's over 0.001%. HSE06's k-mesh is twice as coarse as the others', and neither it nor the phonons' meshes were tested.", "lab_check": "Our Hall coefficients missed their lab check, which was fixed beforehand for equal paths. In 15 nonmagnetic compounds at room temperature, two of them silicides and none an aluminide, the main method's differed from the measured ones by a median 59%, with one sign wrong, and 5 of 14 elements' signs were wrong too. For equal times the compounds' differed by 57%, with no sign wrong. With the phonons' own scattering they differed by 39%, with no sign wrong, in the 14 that gave a value. Most of the measurements are of films or were read off figures, and three doubtful ones were left out. Other studies of three of our worst misses, which we looked for only afterwards, differ from those used by up to tenfold and lie nearer to ours, so these figures may overstate our errors up to twofold.", "series": ["The Be–Zr system: Hall coefficients"], "doubts": ["Some of these results are doubtful; see the notes after them."], "with_the_phonons'_scattering": {"method": "The linearised Boltzmann equation was solved at 295 K, at each functional's own 0 K lattice and without spin–orbit coupling, with harmonic phonons and their couplings from density-functional perturbation theory. It leaves out thermal expansion, anharmonicity, defects and all other scattering. The mean free path is ρλ over the resistivity, averaged over three axes.", "no_result": {"r²SCAN": "Its harmonic phonons have imaginary modes, of up to 41i meV, beside which the scattering has no converged value.", "PBEsol": "Its harmonic phonons have imaginary modes, of up to 43i meV, beside which the scattering has no converged value.", "RPBE": "Its harmonic phonons have imaginary modes, of up to 41i meV, beside which the scattering has no converged value."}}, "Hall_coefficient_at_295_K_for_assumed_scattering_1e-10_m3_C": {"r²SCAN": {"equal_mean_free_paths": {"field along a": 0.485, "field along c": 3.35, "mean": 1.44}, "equal_relaxation_times": {"field along a": 0.602, "field along c": 4.05, "mean": 1.75}}, "PBEsol": {"equal_mean_free_paths": {"field along a": 0.477, "field along c": 3.34, "mean": 1.43}, "equal_relaxation_times": {"field along a": 0.517, "field along c": 3.94, "mean": 1.66}}, "LAK": {"equal_mean_free_paths": {"field along a": 0.545, "field along c": 3.34, "mean": 1.48}, "equal_relaxation_times": {"field along a": 0.716, "field along c": 4.02, "mean": 1.82}}, "HSE06": {"equal_mean_free_paths": {"field along a": 0.536, "field along c": 3.42, "mean": 1.5}, "equal_relaxation_times": {"field along a": 0.79, "field along c": 4.13, "mean": 1.9}}, "r²SCAN with spin–orbit coupling": {"equal_mean_free_paths": {"field along a": 0.487, "field along c": 3.36, "mean": 1.44}, "equal_relaxation_times": {"field along a": 0.61, "field along c": 4.05, "mean": 1.76}}}, "its_mean_for_equal_paths": {"sign": "All 5 methods with a value have it positive, though they share that assumption.", "range_across_methods_1e-10_m3_C": 0.07, "as_percent_of_their_mean_size": 4.8}, "from_that_mean": {"r²SCAN": {"sign": "as of holes", "Hall_density_1e22_per_cm3": 4.33, "Hall_density_per_atom": 0.592, "Hall_mobility_for_each_nm_of_path_cm2_V_s": 1.48}, "PBEsol": {"sign": "as of holes", "Hall_density_1e22_per_cm3": 4.37, "Hall_density_per_atom": 0.596, "Hall_mobility_for_each_nm_of_path_cm2_V_s": 1.45}, "LAK": {"sign": "as of holes", "Hall_density_1e22_per_cm3": 4.23, "Hall_density_per_atom": 0.577, "Hall_mobility_for_each_nm_of_path_cm2_V_s": 1.54}, "HSE06": {"sign": "as of holes", "Hall_density_1e22_per_cm3": 4.16, "Hall_density_per_atom": 0.569, "Hall_mobility_for_each_nm_of_path_cm2_V_s": 1.53}, "r²SCAN with spin–orbit coupling": {"sign": "as of holes", "Hall_density_1e22_per_cm3": 4.32, "Hall_density_per_atom": 0.59, "Hall_mobility_for_each_nm_of_path_cm2_V_s": 1.48}}, "by_band_in_r²SCAN_for_equal_paths": {"about": "The bands near the Fermi level, upwards in energy, but for those with next to no part. Two that a screw axis sticks together on a face of the zone count as one.", "bands": [{"percent_of_the_conductivity": 6.4, "part_of_the_mean_Hall_coefficient_1e-10_m3_C": 0.481}, {"percent_of_the_conductivity": 52.9, "part_of_the_mean_Hall_coefficient_1e-10_m3_C": 1.18}, {"percent_of_the_conductivity": 40.8, "part_of_the_mean_Hall_coefficient_1e-10_m3_C": -0.22}]}, "magnetoresistance": {"about": "The rise of the resistivity in a field, in % and to no finer than 0.001, for equal paths. It depends only on the field times the path. A mean is over fields and currents along x, y and z. These values have no lab check.", "transverse_mean": {"r²SCAN": {"100 T nm": 0.28, "1000 T nm": 12.0}, "PBEsol": {"100 T nm": 0.28, "1000 T nm": 13.0}, "LAK": {"100 T nm": 0.27, "1000 T nm": 12.0}, "HSE06": {"100 T nm": 0.25, "1000 T nm": 12.0}, "r²SCAN with spin–orbit coupling": {"100 T nm": 0.27, "1000 T nm": 12.0}}, "longitudinal_mean": {"r²SCAN": {"100 T nm": 0.1, "1000 T nm": 4.3}, "PBEsol": {"100 T nm": 0.1, "1000 T nm": 4.5}, "LAK": {"100 T nm": 0.1, "1000 T nm": 4.0}, "HSE06": {"100 T nm": 0.096, "1000 T nm": 3.8}, "r²SCAN with spin–orbit coupling": {"100 T nm": 0.099, "1000 T nm": 4.2}}, "in_r²SCAN_at_100_T_nm": {"field along x": {"current along x": 0.14, "current along y": 0.37, "current along z": 0.1}, "field along y": {"current along x": 0.37, "current along y": 0.14, "current along z": 0.1}, "field along z": {"current along x": 0.35, "current along y": 0.35, "current along z": 0.026}}}, "Fermi_surface": {"r²SCAN": {"rho_lambda_1e-16_ohm_m2": {"along a": 12.4, "along c": 6.8, "mean": 9.74}, "mean_speed_1e5_m_s": 4.86, "ballistic_conductance_1e15_S_m2": {"(0001)": 0.94, "(10-10)": 0.641, "(11-20)": 0.659, "(10-11)": 0.835}}, "PBEsol": {"rho_lambda_1e-16_ohm_m2": {"along a": 12.8, "along c": 6.76, "mean": 9.88}, "mean_speed_1e5_m_s": 4.34, "ballistic_conductance_1e15_S_m2": {"(0001)": 0.94, "(10-10)": 0.624, "(11-20)": 0.647, "(10-11)": 0.826}}, "LAK": {"rho_lambda_1e-16_ohm_m2": {"along a": 11.8, "along c": 7.0, "mean": 9.61}, "mean_speed_1e5_m_s": 5.13, "ballistic_conductance_1e15_S_m2": {"(0001)": 0.925, "(10-10)": 0.666, "(11-20)": 0.68, "(10-11)": 0.841}}, "HSE06": {"rho_lambda_1e-16_ohm_m2": {"along a": 12.0, "along c": 7.13, "mean": 9.77}, "mean_speed_1e5_m_s": 5.78, "ballistic_conductance_1e15_S_m2": {"(0001)": 0.91, "(10-10)": 0.656, "(11-20)": 0.67, "(10-11)": 0.826}}, "r²SCAN with spin–orbit coupling": {"rho_lambda_1e-16_ohm_m2": {"along a": 12.5, "along c": 6.79, "mean": 9.75}, "mean_speed_1e5_m_s": 4.85, "ballistic_conductance_1e15_S_m2": {"(0001)": 0.94, "(10-10)": 0.64, "(11-20)": 0.657, "(10-11)": 0.834}}}, "at_0_K": {"Hall_coefficient_1e-10_m3_C": {"r²SCAN": {"equal_mean_free_paths": {"field along a": 0.483, "field along c": 3.36, "mean": 1.44}, "equal_relaxation_times": {"field along a": 0.603, "field along c": 4.06, "mean": 1.75}}}, "largest_change_of_a_component_with_finer_meshes_and_sheets_in_r²SCAN": {"equal_mean_free_paths": {"1e-10_m3_C": 0.002, "percent_of_the_largest_component": 0.1}, "equal_relaxation_times": {"1e-10_m3_C": 0.005, "percent_of_the_largest_component": 0.1}}}, "copper_calculated_likewise": {"Hall_coefficient_at_295_K_1e-10_m3_C": {"with_the_phonons'_scattering": {"r²SCAN": -0.399, "PBEsol": -0.389, "RPBE": -0.477}, "equal_mean_free_paths": {"r²SCAN": -0.357, "PBEsol": -0.358, "LAK": -0.35, "HSE06": -0.375}, "equal_relaxation_times": {"r²SCAN": -0.452, "PBEsol": -0.453, "LAK": -0.444, "HSE06": -0.472}}, "transverse_magnetoresistance_at_100_T_nm_percent": {"r²SCAN": 0.027, "PBEsol": 0.027, "LAK": 0.027, "HSE06": 0.028}}, "structure_in_r²SCAN": {"conventional_cell": {"lengths_A": [3.8155, 3.8155, 3.2484], "angles_deg": [90.0, 90.0, 120.0]}, "primitive_vectors_A": [[3.8155, 0.0, 0.0], [-1.9078, 3.3043, 0.0], [0.0, 0.0, 3.2484]], "fractional_sites": [["Zr", 0.0, 0.0, 0.0], ["Be", 0.3333, 0.6667, 0.5], ["Be", 0.6667, 0.3333, 0.5]]}, "notes_on_the_results": {"doubts": ["In HSE06 the program warned of a possible lower state, with a gap or unpaired spins, though true metals can get that warning too. None was searched for.", "Its lattice has imaginary harmonic phonons at 295 K in r²SCAN, PBEsol and RPBE, of up to 43i meV. Whether the real crystal keeps this structure wasn't calculated."]}, "run_times": ["r²SCAN relaxation of the crystal, with a search for lower electronic states, in our DFT code (3 atoms): 19 s on 32 vCPUs (AMD EPYC).", "r²SCAN Fermi sheets at 295 K, with their orbits in a magnetic field, in our DFT code (3 atoms): 20 s on 16 vCPUs (AMD EPYC 9R45).", "r²SCAN Fermi sheets at 0 K, with their orbits in a magnetic field, in our DFT code, 2 runs (3 atoms): 9 to 16 s each on 16 vCPUs (Intel Xeon).", "PBEsol Fermi sheets at 295 K, with their orbits in a magnetic field, in our DFT code (3 atoms): 30 s on 16 vCPUs (Intel Xeon).", "LAK Fermi sheets at 295 K, with their orbits in a magnetic field, in our DFT code (3 atoms): 44 s on 16 vCPUs (Intel Xeon).", "HSE06 Fermi sheets at 295 K, with their orbits in a magnetic field, in our DFT code (3 atoms): 24 s on 16 vCPUs (Intel Xeon).", "r²SCAN with spin–orbit coupling Fermi sheets at 295 K, with their orbits in a magnetic field, in our DFT code (3 atoms): 54 s on 16 vCPUs (Intel Xeon).", "r²SCAN phonons and their Hall coefficient, in our DFT code (3 atoms): 401 s on 32 vCPUs (Intel Xeon).", "PBEsol relaxation of the crystal, with a search for lower electronic states, in our DFT code (3 atoms): 21 s on 32 vCPUs (Intel Xeon).", "PBEsol phonons and their Hall coefficient, in our DFT code (3 atoms): 294 s on 32 vCPUs (Intel Xeon).", "RPBE relaxation of the crystal, with a search for lower electronic states, in our DFT code (3 atoms): 20 s on 32 vCPUs (Intel Xeon).", "RPBE phonons and their Hall coefficient, in our DFT code (3 atoms): 425 s on 32 vCPUs (Intel Xeon)."]}